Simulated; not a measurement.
{"formula": "Sc2MgIr4Al", "space_group": "P4/mmm", "property": "Mössbauer parameters", "of": {"nucleus": "193Ir"}, "method": {"name": "r²SCAN", "program": "dft", "known_error": "These runs use's own PAW data, which differ from the ground state's."}, "notes": ["Spin–orbit coupling is left out, which can move the gradients at and beside Ir. In our tests it moved some heavy elements' by next to nothing, and Bi's in Bi₂Se₃ by over half."], "values": {"sites": {"Ir": {"isomer_shift_mm_per_s": 0.21, "quadrupole_splitting_mm_per_s": -0.49, "Vzz_1e21_V_per_m2": -2.94, "asymmetry": 0.76, "Vzz_axis": "at right angles to c"}}}, "structure": {"cell": {"a": 4.417, "c": 6.27}, "sites": [["Sc", "1a", 0, 0, 0], ["Sc", "1d", 0.5, 0.5, 0.5], ["Mg", "1b", 0, 0, 0.5], ["Ir", "4i", 0, 0.5, 0.243], ["Al", "1c", 0.5, 0.5, 0]], "relaxed_in": "r²SCAN", "starting_structure": "a calculated one from the Open Quantum Materials Database"}, "ground_state": {"method": "r²SCAN", "program": "dft", "energy_above_hull_meV_per_atom": 23, "magnetic_order": "none"}, "notes_on_the_results": {"notes": ["The parameters are for atoms at rest. Velocities are for the γ ray of 73 keV. The splitting has the sign of eQVzz, for the ground level's tabulated quadrupole moment Q of +751 mb (Stone, IAEA, INDC(NDS)-0833, 2021).", "By Löwdin's projections in the DFT code, Ir's d orbitals hold 8.23 electrons, and dxy + dx²−y² − (dxz + dyz)/2 − dz² is +0.06, with z along the axis of Vzz. These counts move charge from anions to cations, so they compare only between sites with like neighbours, and to about 0.03 electron. A positive imbalance makes Vzz more positive, but uneven p orbitals, which aren't counted, often outweigh it.", "The isomer shift is against Ir metal, from the density at the nucleus by a straight line that is fitted to the measured shifts of 7 sites. So few sites make the known error itself unsure, and five of them are complex ions, which we calculated in salts of our own choice."]}, "run_times": {"this_property": ["r²SCAN single point with electric field gradients (8 atoms, 3,042 k-points): 80 s on 4 vCPUs (Intel Xeon).", "r²SCAN single point with electric field gradients on a coarser k-mesh as a check (8 atoms, 1,400 k-points): 47 s on 4 vCPUs (Intel Xeon).", "r²SCAN single point (8 atoms, 720 k-points): 18 s on 4 vCPUs (AMD EPYC).", "Together these used 9.7 vCPU-minutes."]}}